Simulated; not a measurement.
{"formula": "KNaN", "space_group": "C2/m", "property": "magnetic ground state among collinear orders", "method": {"name": "r²SCAN+rVV10", "program": "dft", "known_error": "On metals with no moment on V to Ni or in an f shell in our tests, it told rightly whether a magnet has a net moment or is an antiferromagnet in 4 of 7, gave moments to 7 of 18 that have no magnetic order, and made weak magnets' moments several times too large. Its competing phases and elements may have used any of our builds. Put on one zero, their energies agreed within 0.13 meV per atom in nine of ten, but about one magnetic run in fifty ended in another state."}, "notes": ["The moments are spins alone, and a site's is that within a sphere whose radius is about 0.4 of its atom's shortest bond.", "r²SCAN+rVV10 can give a metal moments that are too large, or that the real one lacks, and can choose the wrong order."], "caution": "Some of these results are doubtful; see the notes after them.", "values": {"magnetic_order": "antiferromagnetic", "kind_of_order_is_decided_in_this_method": true, "net_moment_μB_per_formula_unit": 0.0, "site_moments_μB": {"N": [0.19, -0.19]}, "list_of_orders": [{"order": "spins opposed in all of the N–N pairs at 3.12 Å, none at 3.59 Å and all at 12.18 Å", "energy_meV_per_magnetic_atom": -12.9}, {"order": "the ground state's order (spins opposed in all of the N–N pairs at 3.12 Å, none at 3.59 Å and none at 12.18 Å)", "energy_meV_per_magnetic_atom": -12.9}, {"order": "spins opposed in none of the N–N pairs at 3.12 Å, all at 3.59 Å and half at 12.18 Å", "energy_meV_per_magnetic_atom": -4.9}, {"order": "spins opposed in none of the N–N pairs at 3.12 Å, none at 3.59 Å and all at 12.18 Å", "energy_meV_per_magnetic_atom": -0.3}, {"order": "parallel spins", "energy_meV_per_magnetic_atom": 0}]}, "structure": {"cell": {"a": 25.909, "b": 3.514, "c": 3.878, "beta": 95.44}, "sites": [["K", "4i", 0.0639, 0, 0.1379], ["Na", "4i", 0.3019, 0, 0.2829], ["N", "4i", 0.4836, 0, 0.3792]], "relaxed_in": "r²SCAN+rVV10", "starting_structure": "a calculated one from the Alexandria database"}, "ground_state": {"method": "r²SCAN+rVV10", "program": "dft", "energy_above_hull_meV_per_atom": 33}, "notes_on_the_results": {"notes": ["By their coarse meshes of k-points, the list's energies can be several meV off.", "Spins are parallel out to 1.21 Å, and opposed in all of the N–N pairs at 3.14 Å and in none at 3.51 Å.", "This is the lowest state found from seven collinear starts. The list's distances and energies, per N, are from rougher runs with fewer k-points, on the structure relaxed from parallel spins. With the two compared states relaxed and with the full k-points, this state lies 17.4 meV per N below parallel spins. The list leaves out further states, from +8.6 up."]}}